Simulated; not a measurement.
{"formula": "MgZnO2", "space_group": "P3m1", "property": "surface energy and band edges", "of": {"face": "(1 1 -2 0)", "termination": "MgZnO2, with MgZnO2 at 1.63 Å beneath it as cut"}, "method": {"name": "r²SCAN on a slab, with HSE06 for the band edges that are marked so", "program": "dft", "known_error": "In our tests on ten faces, ionisation energies were on average 0.4 eV off in HSE06 and 0.8 in r²SCAN, and up to 1.1 and 1.7 too low (MgO), and seven faces' affinities 0.3 and 0.4 eV off on average, and up to 0.9 and 1.2; the surface energy is untested."}, "notes": ["The cut breaks 6.9 Mg–O (1.96 Å) and 6.9 Zn–O (1.98 Å) bonds per nm², for the two new faces together.", "The slab is bare and stoichiometric. A learned potential (PET-OMat) chose its cut and starting positions, from which r²SCAN relaxed it, with its middle held. A reconstruction may have been missed.", "The remaining notes are on the crystal's structure and ground state.", "The gap of an oxide of Zn, Cd, In or tetravalent Sn in r²SCAN is often half the real one."], "structure": {"cell": {"a": 3.261, "c": 5.128}, "sites": [["Mg", "1a", 0, 0, 0], ["Zn", "1b", "1/3", "2/3", 0.4939], ["O", "1a", 0, 0, 0.6131], ["O", "1b", "1/3", "2/3", 0.1078]], "relaxed_in": "r²SCAN", "starting_structure": "a calculated one from the Materials Project", "slab": {"atoms": 44, "thickness_A": 17.9, "surface_cell": {"a": 5.13, "b": 5.65, "gamma": 90.0}}}, "values": {"surface_energy_J_per_m2": 1.35, "ionisation_energy_eV": 5.77, "electron_affinity_eV": 3.46, "ionisation_energy_hse06_eV": 6.61, "electron_affinity_hse06_eV": 3.08, "gap_at_face_eV": 2.31, "tensile_surface_stress_averaged_over_directions_N_per_m": -0.4, "outer_atoms_move_out_from_slab_middle_A": {"Mg": -0.08, "Zn": -0.28, "O": -0.02}}, "ground_state": {"method": "r²SCAN", "program": "dft", "energy_above_hull_meV_per_atom": 53, "magnetic_order": "none"}, "run_times": {"this_property": ["The learned potential PET-OMat, first guess at the structure, which DFT may not use (4 atoms): 10 s on 4 vCPUs (Intel Xeon).", "The learned potential PET-OMat, screening and relaxations of candidate slabs, 4 runs (at most 128 atoms): from 20 s (1 face) to 4.9 min (12 faces) on 16 vCPUs (AMD EPYC), summing to 6.4 min.", "r²SCAN single point, 6 runs (cell with vacuum): from 17 s (32 atoms, 28 k-points) to 2.1 min (36 atoms, 153 k-points) on 16 vCPUs (AMD EPYC), summing to 3.9 min.", "r²SCAN single point, 11 runs: from 5 s (4 atoms, 245 k-points) to 66 s (4 atoms, 4,131 k-points) on 4 vCPUs, summing to 3.9 min.", "r²SCAN relaxation in a fixed cell, 2 runs (cell with vacuum, 4 steps): 26 s (24 atoms, 20 k-points) and 37 s (28 atoms, 12 k-points) on 4 vCPUs.", "r²SCAN relaxation in a fixed cell, 2 runs (cell with vacuum, 4 steps): 17 s (32 atoms, 20 k-points) and 26 s (44 atoms, 12 k-points) on 16 vCPUs (AMD EPYC).", "r²SCAN single point with band energies, 2 runs (cell with vacuum): 39 s (32 atoms, 28 k-points, bands at 37 k-points) and 73 s (44 atoms, 16 k-points, bands at 38 k-points) on 16 vCPUs (AMD EPYC).", "r²SCAN single point with band energies, 2 runs (4 atoms, bands at 1 k-point): 5 s (240 k-points) and 6 s (196 k-points) on 4 vCPUs (AMD EPYC).", "HSE06 single point (4 atoms, 240 k-points): 5 s on 16 vCPUs (AMD EPYC).", "HSE06 single point, 2 runs (cell with vacuum): 81 s (24 atoms, 12 k-points) and 2.3 min (28 atoms, 9 k-points) on 16 vCPUs (AMD EPYC).", "Together these used 4.8 vCPU-hours.", "These runs were for 4 cuts of its faces together."]}}